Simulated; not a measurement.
{"formula": "TbRe2SiC", "space_group": "Cmcm", "property": "electric field gradients and quadrupole couplings", "method": {"name": "r²SCAN", "program": "our DFT code", "known_error": "In our tests on 74 crystals, 83 quadrupole couplings of various elements lay typically 10% from the measured ones, and within 25% four times in five, though small ones can be far off."}, "notes": ["The gradients are for atoms at rest. Vzz is the tensor's principal value of largest size. A coupling is the size of eQVzz/h, for the isotope's tabulated quadrupole moment Q (Stone, IAEA, INDC(NDS)-0833, 2021). The gradients are calculated with harder PAW data than usual, which can change the gradients at elements other than Re by about a tenth.", "Spin–orbit coupling is left out, which can move the gradients at and beside Re. In our tests it moved some heavy elements' by next to nothing, and Bi's in Bi₂Se₃ by over half.", "In our tests on five metals of lanthanides with 4f in the core, each relaxed in both codes, our DFT code's and VASP's gradients at atoms other than the lanthanide and Pt differed by up to a quarter, and small ones and their asymmetries by more.", "Any hyperfine field from the 4f moments of Tb is left out.", "The remaining notes are on the crystal's structure and ground state.", "Tb is calculated as trivalent, with its 4f electrons held in the core, so their moment and levels are left out. Its PAW file is pslibrary's, regenerated with an added f projector that was set by agreement with VASP.", "The ground state's values with spin–orbit coupling are our DFT code's without it, plus the changes that VASP finds in r²SCAN, since our DFT code can't add it with our PAW files that hold 4f electrons in the core."], "caution": "Some of these results are doubtful; see the notes after them.", "structure": {"cell": {"a": 3.945, "b": 10.841, "c": 7.258}, "sites": [["Tb", "4c", 0, 0.4575, 0.25], ["Re", "8f", 0, 0.174, 0.0613], ["Si", "4c", 0, 0.7349, 0.25], ["C", "4a", 0, 0, 0]], "relaxed_in": "r²SCAN", "starting_structure": "a calculated one from the Materials Project"}, "values": {"sites": {"Tb": {"Vzz_1e21_V_per_m2": null}, "Re": {"Vzz_1e21_V_per_m2": 15.9, "asymmetry": 0.7, "Vzz_axis": "along a", "isotope": "187Re", "quadrupole_coupling_size_MHz": 745, "highest_NQR_line_MHz": 207}, "Si": {"Vzz_1e21_V_per_m2": 1.75, "asymmetry": 0.4}, "C": {"Vzz_1e21_V_per_m2": -3.73, "asymmetry": 0.34}}}, "ground_state": {"method": "r²SCAN", "program": "our DFT code", "energy_above_hull_meV_per_atom": 0, "magnetic_order_without_4f_moments": "none"}, "notes_on_the_results": {"notes": ["In 10²¹ V/m², Vzz comes out as +4.8 (asymmetry 0.63) at Tb. That isn't given as a value, since the 4f electrons are frozen as a round shell, which leaves out their own gradient.", "By Löwdin's projections, Re's d orbitals hold 5.99 electrons, and dxy + dx²−y² − (dxz + dyz)/2 − dz² is −0.10, with z along the axis of Vzz. These counts move charge from anions to cations, so they compare only between sites with like neighbours, and to about 0.03 electron. A positive imbalance makes Vzz more positive, but uneven p orbitals, which aren't counted, often outweigh it.", "At Si and C, a coarser mesh of k-points may change the gradient by up to a quarter, or by 0.04 × 10²¹ V/m² where it is small."]}, "run_times": {"this_property": ["Our DFT code, r²SCAN single point with electric field gradients, 2 runs (10 atoms, 800 eV cutoff): 34 s (1,344 k-points) and 64 s (2,700 k-points) on 16 vCPUs (AMD EPYC).", "Our DFT code, r²SCAN single point (10 atoms, 540 k-points): 49 s on 4 vCPUs (Intel Xeon).", "Together these used 29 vCPU-minutes."]}}